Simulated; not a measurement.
{"formula": "Er3Al5O12", "space_group": "Ia-3d", "property": "relaxed structure and ground state", "method": {"name": "rev-vdW-DF2", "program": "VASP 6.6.1", "in_general": "The crystal is relaxed with density functional theory in VASP, a plane-wave PAW code, using rev-vdW-DF2, a nonlocal van der Waals functional, with spin. DFT starts from a learned potential's guess (PET-MAD or PET-OMat) where that lies near the starting structure, and from the starting structure too where the guess goes far. A few collinear magnetic orders are tried wherever a moment survives, and the relaxation keeps the starting symmetry unless such an order lowers it. All this is at 0 K, for perfectly ordered crystals, without zero-point energy, spin–orbit coupling or a Hubbard U. VASP gives the energies, forces and stresses, and our own optimiser moves the atoms and the cell, with the stress corrected for the finite cutoff.", "caveats": ["Holding 4f in the core can leave false steps in formation energy against La and Lu, which keep it in the valence. We haven't measured them in rev-vdW-DF2. A frozen 4f shell overstates the lanthanides' contraction. In our r²SCAN tests against measured cells, insulators' volumes were typically 2% too large with Pr or Nd and 1 to 2% too small with Dy to Tm, against 0.5% too large with Y, La or Lu.", "Our PAW files hold the 4f electrons of Er in the core, as those of a trivalent ion, so its 4f moments and levels are left out unless a method treats that shell by name."]}, "notes": ["Er is calculated as trivalent, with its 4f electrons held in the core, so their moment and levels are left out.", "Holding 4f in the core can leave false steps in formation energy against La and Lu, which keep it in the valence. We haven't measured them in rev-vdW-DF2. A frozen 4f shell overstates the lanthanides' contraction. In our r²SCAN tests against measured cells, insulators' volumes were typically 2% too large with Pr or Nd and 1 to 2% too small with Dy to Tm, against 0.5% too large with Y, La or Lu."], "values": {"volume_Å3_per_atom": 10.76, "density_g_per_cm3": 6.39, "formation_energy_eV_per_atom": -3.495, "band_gap_eV": 4.74, "least_direct_gap_eV": 4.74, "magnetic_order_without_4f_moments": "none"}, "structure": {"cell": {"a": 11.986}, "sites": [["Er", "24c", 0.125, 0, 0.25], ["Al", "16a", 0, 0, 0], ["Al", "24d", 0.375, 0, 0.25], ["O", "96h", 0.0299, 0.0523, 0.6493]], "relaxed_in": "rev-vdW-DF2", "starting_structure": "a measured one from the Crystallography Open Database", "before_relaxation": {"space_group": "Ia-3d", "cell": {"a": 11.983}, "sites": [["Er", "24c", 0.125, 0, 0.25], ["Al", "16a", 0, 0, 0], ["Al", "24d", 0.375, 0, 0.25], ["O", "96h", 0.0303, 0.051, 0.649]]}}, "measured": ["Measured at 295 K: a = 11.983 Å (Dobrzycki et al., Inorganic Chemistry, 2004; COD 4312132). The relaxed volume is 0.1% larger. In the measured cell, the relaxed fractional coordinates put every atom within 0.02 Å of its measured place."], "notes_on_the_results": {"notes": ["Relaxed Er₃Al₅O₁₂: space group Ia-3d, 80 atoms in the primitive cell, 10.76 Å³ per atom, 6.39 g/cm³", "Neighbours: Er has 8 O (4 at 2.30 and 4 at 2.41 Å). Al1 has 6 O at 1.93 Å [AlO₆ octahedron, angles 86 to 94°]. Al2 has 4 O at 1.77 Å [AlO₄ tetrahedron, angles 100 to 114°]. O has 2 Al at 1.77 and 1.93 Å (129° apart) and 2 Er at 2.30 and 2.41 Å. The shortest Er–Al distance is 3.00 Å, Al–Al 3.35 Å and Er–Er 3.67 Å.", "Formation energy: −3.495 eV per atom, from hcp Er (space group P6_3/mmc), fcc Al (space group Fm-3m) and O₂ molecules.", "Magnetism: no moments survive from a start with parallel spins. Er's 4f moment is left out, since its 4f electrons are held in the core.", "Band gap (rev-vdW-DF2): 4.74 eV, direct, at Γ."]}, "run_times": {"this_calculation": ["The learned potential PET-OMat, first guess at the structure, which DFT may not use (80 atoms): 11 s on 4 vCPUs (Intel Xeon).", "VASP, rev-vdW-DF2 single point, 2 runs (80 atoms): 5.9 min (3×3×3 k-mesh) and 9.2 min (2×2×2 k-mesh, spin-polarised, light settings) on 32 vCPUs (AMD EPYC).", "The learned potential PET-OMat, finite-difference Hessian to precondition DFT's relaxation (80 atoms): 13 s on 4 vCPUs (AMD EPYC).", "VASP, rev-vdW-DF2 relaxation (80 atoms, 2×2×2 k-mesh, 3 steps): 13 min on 32 vCPUs (AMD EPYC).", "VASP, rev-vdW-DF2 single point with band energies (80 atoms, 3×3×3 k-mesh, bands at 10 k-points): 14 min on 32 vCPUs (AMD EPYC).", "Together these used 23 vCPU-hours."]}}